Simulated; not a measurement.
{"material": "amorphous HfAl₂O₅", "defect": "As in place of Al", "method": "These results are calculated by density functional theory, in the hybrid HSE06 unless a key names another functional. The film is modelled by 6 periodic cells, with no surface, which were chosen from 8 for a low energy and a wide gap. First the learned potential PET-MAD-S 1.6 quenched them from the melt at about 70 K/ps, with springs to keep hot anions from pairing. r²SCAN then aged each by keeping whichever of over 100 local disturbances lowered it, and r²SCAN+rVV10 relaxed it to zero stress. Plain r²SCAN then relaxed its atoms once more. Each site is a random Al atom of a cell. The film only relaxes about the defect, and isn't melted or annealed with it, so an impurity that was there during growth may be bonded otherwise. Our plane-wave PAW DFT code relaxed each charge at fixed volume and spin, first in r²SCAN (500 eV) from distorted starts and from the neighbouring charges' structures, and then in HSE06 (450 eV) from the best of those, at the k-point (¼, ¼, ¼), with Γ too for the band edges. Spin–orbit coupling and zero-point motion are left out. Charged cells have Kumagai and Oba's correction, and vertical levels that of Gake et al., both in our own code, with the film's dielectric constants from perturbation theory in r²SCAN, at Γ in one to three of its cells.", "known_error": "In our tests, mostly on vacancies, H and main-group guests in oxides and nitrides, a site's thermodynamic level in HSE06 moved by 0.05 eV in VASP at the same structures (root mean square), by 0.2 in a cell four times as large, and by 0.2 with 60% more starts, which moved a mean of six sites by 0.1. Most hardly moved, and a few by 1 eV or more. Those starts moved HSE06's vertical levels by 0.4 eV, and formation energies in both HSE06 and r²SCAN by 0.2, apart from two sites in Si₃N₄. Where we compared them, HSE06's gaps of such cells lay from about 1.5 eV under measured ones (SiO₂ and AlN) to about 1 over (Nb₂O₅), so whether a level near an edge is in a real film's gap isn't settled.", "check_against_measurements": "In HSE06, eleven vertical levels in amorphous oxides were 0.9 eV from measured absorption, photoemission and detrapping energies (root mean square), which misses our bar of 0.6, though an absorption also has the attraction that these leave out. The error in a change was 1.2 eV, against 2.1 for predicting none. HSE06's thermodynamic levels in two silicate glasses failed against redox potentials in melts: under 80% of pairs were in order, and changes were worse than predicting none. A melt compensates each charge and these cells don't, and the errors follow the defect's charge, by about 1 eV for each unit.", "definitions": "A level is the Fermi level at which two relaxed charges are equal in energy, whatever barrier lies between them. A vertical level keeps the atoms of its first charge, and has no attraction between electron and hole. Each method's edges are its own highest filled and lowest empty levels of the same cell with nothing added. They can be tail states, and they and the film's own traps can lie on the miscoordinated atoms that a fast quench leaves. U is the level at which a charge gains an electron less that at which it loses one. It is given only at sites where every carrier is on or beside the defect, and the spin on the As changes in both steps with no bond between anions made or broken, so its mean needn't be the difference of the mean levels. A carrier counts as spread if under about half of it lies in a sphere of 15 atoms' volume. So small a cell can't hold a shallow, hydrogen-like state. A state with no unpaired electron is spin-restricted. Each method has its own state of each charge, which is the lowest that it found, except that one with a spread carrier has to be 0.7 eV lower to count, and one with a carrier trapped elsewhere 0.5 eV. Charges that weren't tried can be lower, as the film itself can trap further carriers. A bond is any contact within 0.45 Å of the covalent radii's sum that no third atom bridges at over 80°. Formation energies have the Fermi level at the method's own valence edge, and exchange atoms with black As and fcc Al. They leave out what the glass itself gained, where undoing the defect shows a gain. If the As held all the change, its formal valence would be the charge plus 3. An atom's spin or share is that in its Voronoi cell.", "charges_tried": ["+2", "+1", "0", "−1"], "site": "1 of 6", "place_angstrom": [4.56, 9.72, 5.93], "bonds_of_the_Al_that_was_there_in_r2scan": "O at 1.84, O at 1.86, O at 1.91, O at 1.95, O at 2.00, O at 2.11 Å", "the_host_cells_atoms_by_number_of_bonds_in_r2scan": {"Al": {"4": 7, "5": 19, "6": 2}, "Hf": {"5": 1, "6": 4, "7": 8, "8": 1}, "O": {"2": 2, "3": 48, "4": 20}}, "structure_before_relaxing_made_from_the_r2scan_host": {"lattice_angstrom": [[10.701, 0.429, -0.087], [0.432, 10.55, 0.058], [-0.091, 0.06, 11.03]], "positions_angstrom": {"Al1": [8.18, 1.33, 3.96], "Al2": [1.84, 8.14, 5.42], "Al3": [6.03, 7.65, 1.26], "Al4": [7.5, 6.1, 3.25], "Al5": [4.05, 1.26, 1.24], "Al6": [1.04, 1.0, 4.58], "Al7": [5.02, 3.07, 10.17], "Al8": [5.67, 1.06, 7.17], "Al9": [3.54, 5.79, 11.49], "Al10": [9.41, 4.62, 0.32], "Al11": [4.93, 4.91, 3.36], "Al12": [7.87, 7.43, 9.69], "Al13": [9.04, 1.75, 6.68], "Al14": [6.92, 3.25, 7.72], "Al15": [5.75, 8.58, 8.24], "Al16": [3.57, 0.97, 8.9], "Al17": [7.53, 7.32, 6.59], "Al18": [1.52, 2.68, 6.97], "Al19": [3.55, 9.8, 3.42], "Al20": [8.38, 9.15, 2.15], "Al21": [6.75, 5.09, 10.49], "Al22": [5.56, 7.41, 4.66], "Al23": [1.27, 4.99, 5.55], "Al24": [7.17, 3.0, 2.05], "Al25": [10.53, 2.21, 2.16], "Al26": [9.54, 9.46, 4.95], "Al27": [5.02, 1.67, 4.08], "Hf28": [1.59, 10.29, 7.63], "Hf29": [3.28, 8.94, -0.15], "Hf30": [6.68, 10.73, 10.71], "Hf31": [8.6, 4.65, 5.59], "Hf32": [10.26, 10.85, 10.45], "Hf33": [10.01, 4.77, 8.39], "Hf34": [0.98, 8.99, 2.26], "Hf35": [10.34, 6.63, 2.71], "Hf36": [1.98, 3.88, 2.41], "Hf37": [4.54, 4.37, 6.23], "Hf38": [2.85, 7.07, 8.22], "Hf39": [10.35, 7.93, 7.48], "Hf40": [1.39, 2.87, 10.62], "Hf41": [0.49, 6.99, 10.68], "O42": [7.77, 4.12, 0.75], "O43": [2.21, -0.12, 9.38], "O44": [5.91, 6.91, 2.87], "O45": [2.28, 8.47, 3.8], "O46": [3.92, 5.57, 7.66], "O47": [8.78, 2.19, 2.43], "O48": [4.36, 7.45, 0.81], "O49": [1.09, 3.23, 8.57], "O50": [11.25, 6.41, 8.71], "O51": [6.91, 9.18, 9.52], "O52": [6.84, 9.27, 1.28], "O53": [7.34, 1.5, 7.35], "O54": [7.25, 6.62, 4.98], "O55": [9.96, 6.26, 0.68], "O56": [0.4, 1.39, 6.24], "O57": [4.9, 4.82, 10.82], "O58": [1.22, 8.4, 8.51], "O59": [2.63, 2.28, 1.32], "O60": [0.47, 9.01, 6.15], "O61": [5.11, 2.75, 7.21], "O62": [5.61, 2.14, 0.77], "O63": [2.95, 10.68, 4.95], "O64": [8.56, 2.8, 5.08], "O65": [6.7, 4.52, 6.45], "O66": [4.15, 0.7, 2.89], "O67": [4.6, 5.9, 4.83], "O68": [1.1, 2.42, 3.57], "O69": [1.18, 7.02, 1.69], "O70": [2.02, 4.62, 0.33], "O71": [8.42, 10.05, 3.61], "O72": [3.07, 8.68, 6.64], "O73": [6.48, 3.74, 9.33], "O74": [4.26, 8.16, 9.1], "O75": [5.04, 10.22, 7.71], "O76": [9.79, 9.53, 1.17], "O77": [8.03, 0.95, 10.65], "O78": [5.19, 0.65, 5.5], "O79": [3.66, 5.06, 2.17], "O80": [6.91, 6.78, 0.01], "O81": [4.58, 10.53, 11.15], "O82": [8.78, 3.42, 7.53], "O83": [1.17, 5.21, 3.82], "O84": [10.11, 3.74, 10.13], "O85": [3.32, 2.5, 9.88], "O86": [9.06, 6.25, 7.04], "O87": [5.36, 1.34, 9.22], "O88": [10.69, 4.52, 6.23], "O89": [0.11, 0.19, 3.27], "O90": [10.96, 1.52, 0.46], "O91": [6.58, 1.87, 3.36], "O92": [1.4, 6.61, 6.29], "O93": [8.47, 5.59, 9.7], "O94": [8.94, 0.54, 5.42], "O95": [8.76, 8.59, 6.32], "O96": [2.52, 6.86, 10.29], "O97": [2.85, 9.69, 1.76], "O98": [2.57, 1.3, 7.43], "O99": [10.47, 8.35, 3.78], "O100": [6.9, 7.16, 8.23], "O101": [4.43, 3.36, 4.22], "O102": [6.62, 4.52, 2.99], "O103": [9.51, 8.24, 9.44], "O104": [2.5, 3.84, 6.05], "O105": [8.4, 7.4, 2.43], "O106": [5.84, 8.25, 6.37], "O107": [10.1, 0.73, 8.36], "O108": [1.08, 8.97, 11.05], "O109": [10.76, 3.94, 1.51], "O110": [9.09, 5.32, 3.73], "O111": [4.79, 8.92, 4.29], "As112": [4.56, 9.72, 5.93]}}, "gap_in_hse06_ev": 5.98, "gap_in_r2scan_ev": 4.72, "levels": [{"charges": "+2/+1", "above_valence_edge_in_hse06_ev": 3.19, "below_conduction_edge_in_hse06_ev": 2.78, "above_valence_edge_in_r2scan_ev": 2.2}, {"charges": "+1/0", "above_valence_edge_in_hse06_ev": 2.34, "below_conduction_edge_in_hse06_ev": 3.64, "above_valence_edge_in_r2scan_ev": 1.45}, {"charges": "0/−1", "above_valence_edge_in_hse06_ev": 3.95, "below_conduction_edge_in_hse06_ev": 2.03, "above_valence_edge_in_r2scan_ev": 2.98}, {"charges": "+2/0", "above_valence_edge_in_hse06_ev": 2.77, "below_conduction_edge_in_hse06_ev": 3.21, "above_valence_edge_in_r2scan_ev": 1.82}], "vertical_levels": [{"from_charge": "+2", "to_charge": "+1", "above_valence_edge_in_hse06_ev": 5.33, "below_conduction_edge_in_hse06_ev": 0.65}, {"from_charge": "+1", "to_charge": "+2", "above_valence_edge_in_hse06_ev": 0.95, "below_conduction_edge_in_hse06_ev": 5.03}, {"from_charge": "+1", "to_charge": "0", "above_valence_edge_in_hse06_ev": 4.11, "below_conduction_edge_in_hse06_ev": 1.87}, {"from_charge": "0", "to_charge": "−1", "above_valence_edge_in_hse06_ev": 5.65, "below_conduction_edge_in_hse06_ev": 0.33}, {"from_charge": "−1", "to_charge": "0", "above_valence_edge_in_hse06_ev": 1.91, "below_conduction_edge_in_hse06_ev": 4.07}], "u_by_charge_in_hse06_ev": {"+1": -0.86, "0": 1.61}, "states_in_hse06": [{"charge": "+2", "unpaired_electrons": 0, "lowest_of_the_charges_tried_at_fermi_levels": "below 2.77 eV", "formation_energy_in_r2scan_ev": 2.53, "correction_included_in_hse06_ev": 0.8, "bonds_of_the_added_As": "O at 1.75, O at 1.76, O at 1.78, O at 1.81, O at 1.82 Å", "unpaired_electrons_tried_in_either_method": [0], "starts": {"HSE06": 1, "r²SCAN": 8}, "largest_force_ev_per_angstrom": 0.043, "relaxed_positions_of_atoms_that_moved_over_0.15_angstrom": {"Al2": [1.51, 8.1, 5.2], "Al4": [7.51, 6.26, 3.25], "Al5": [3.98, 1.12, 1.1], "Al8": [5.53, 1.14, 7.17], "Al11": [4.86, 4.82, 3.25], "Al12": [7.8, 7.45, 9.82], "Al13": [8.93, 1.55, 7.06], "Al15": [5.63, 8.34, 8.2], "Al16": [3.48, 0.95, 9.19], "Al17": [7.22, 6.65, 6.83], "Al18": [1.95, 2.55, 7.04], "Al19": [3.67, 9.68, 3.26], "Al20": [8.35, 9.29, 2.22], "Al24": [7.44, 3.24, 2.31], "Al26": [9.49, 9.58, 5.11], "Al27": [4.95, 1.69, 3.76], "Hf29": [3.17, 8.88, -0.27], "Hf36": [2.18, 3.84, 2.41], "Hf37": [4.63, 4.7, 6.52], "Hf38": [2.59, 6.94, 8.24], "Hf39": [10.09, 8.02, 7.57], "O43": [1.89, 0.1, 9.47], "O44": [5.96, 7.21, 2.96], "O46": [3.84, 5.47, 8.08], "O47": [8.92, 2.28, 2.63], "O48": [4.42, 7.54, 0.67], "O49": [1.16, 3.13, 8.47], "O51": [6.72, 9.07, 9.52], "O56": [0.8, 1.37, 6.26], "O61": [5.22, 2.92, 7.06], "O62": [5.45, 1.94, 0.5], "O63": [3.14, 10.85, 4.66], "O64": [8.05, 2.99, 4.98], "O65": [6.79, 4.84, 6.74], "O66": [4.35, 0.44, 2.66], "O67": [4.63, 5.72, 4.75], "O71": [8.45, 10.16, 3.73], "O72": [2.93, 9.1, 6.46], "O74": [3.98, 8.31, 8.9], "O75": [5.4, 9.89, 7.17], "O76": [9.78, 9.71, 1.27], "O77": [7.99, 0.91, 10.48], "O78": [4.95, 0.91, 5.4], "O79": [3.63, 5.33, 2.15], "O80": [7.01, 6.73, 0.21], "O81": [4.42, 10.53, 10.85], "O87": [5.22, 1.1, 8.95], "O88": [10.67, 4.64, 6.12], "O91": [6.57, 1.95, 3.21], "O92": [1.64, 6.61, 6.23], "O94": [9.06, 0.78, 5.49], "O95": [8.65, 8.68, 6.42], "O98": [2.96, 1.08, 7.42], "O99": [10.65, 8.37, 3.98], "O100": [6.78, 6.95, 8.49], "O101": [4.08, 3.22, 3.51], "O102": [6.58, 4.7, 2.93], "O104": [2.68, 3.87, 6.09], "O105": [8.52, 7.57, 2.57], "O106": [5.53, 7.39, 6.55], "O107": [9.96, 0.71, 8.3], "O109": [10.9, 3.89, 1.42], "O111": [4.84, 8.99, 4.56], "As112": [4.28, 10.06, 5.83]}}, {"charge": "+1", "unpaired_electrons": 1, "carriers": "on or beside the defect", "formation_energy_in_r2scan_ev": 4.73, "correction_included_in_hse06_ev": 0.28, "bonds_of_the_added_As": "O at 1.79, O at 1.82, O at 1.85, O at 1.93 Å", "atoms_with_most_spin": [{"atom": "As112", "spin": 0.34}, {"atom": "O75", "spin": 0.19, "from_the_added_atom_angstrom": 1.8, "bonds": "Al at 1.82, As at 1.85, Al at 1.85 Å"}, {"atom": "O72", "spin": 0.15, "from_the_added_atom_angstrom": 2.3, "bonds": "Al at 1.93, Hf at 2.14, Hf at 2.21 Å"}, {"atom": "O63", "spin": 0.12, "from_the_added_atom_angstrom": 1.9, "bonds": "Al at 1.75, Al at 1.84, As at 1.93 Å"}], "other_minima": [{"uncorrected_energy_over_this_in_hse06_ev": 0.21, "unpaired_electrons": 1}], "unpaired_electrons_tried_in_either_method": [1], "starts": {"HSE06": 2, "r²SCAN": 16}, "largest_force_ev_per_angstrom": 0.042, "relaxed_positions_of_atoms_that_moved_over_0.15_angstrom": {"Al2": [1.49, 8.09, 5.27], "Al5": [3.98, 1.16, 1.1], "Al6": [1.15, 1.07, 4.53], "Al11": [4.86, 4.84, 3.21], "Al13": [8.94, 1.54, 7.08], "Al15": [5.73, 8.41, 8.2], "Al16": [3.46, 0.95, 9.2], "Al17": [7.34, 6.83, 6.73], "Al18": [1.96, 2.53, 7.02], "Al19": [3.66, 9.69, 3.29], "Al20": [8.36, 9.28, 2.22], "Al24": [7.46, 3.22, 2.3], "Al26": [9.4, 9.52, 5.15], "Al27": [4.95, 1.71, 3.74], "Hf29": [3.18, 8.9, -0.26], "Hf33": [10.12, 4.71, 8.28], "Hf36": [2.17, 3.87, 2.39], "Hf37": [4.67, 4.76, 6.52], "Hf38": [2.67, 7.15, 8.09], "Hf39": [10.12, 7.95, 7.58], "O43": [1.88, 0.09, 9.48], "O44": [5.95, 7.16, 2.91], "O46": [3.81, 5.57, 8.01], "O47": [8.93, 2.27, 2.64], "O48": [4.43, 7.54, 0.65], "O49": [1.16, 3.11, 8.46], "O51": [6.74, 9.07, 9.62], "O53": [7.25, 1.53, 7.48], "O56": [0.81, 1.32, 6.24], "O58": [1.09, 8.41, 8.59], "O60": [0.25, 8.96, 6.28], "O61": [5.24, 2.96, 7.08], "O62": [5.46, 1.98, 0.51], "O63": [3.16, 10.85, 4.62], "O64": [8.01, 2.97, 4.98], "O65": [6.82, 4.89, 6.74], "O66": [4.35, 0.46, 2.65], "O67": [4.61, 5.72, 4.72], "O71": [8.42, 10.12, 3.74], "O72": [2.71, 8.77, 6.59], "O74": [4.06, 8.45, 8.88], "O75": [5.74, 9.9, 7.15], "O76": [9.79, 9.71, 1.29], "O77": [8.01, 0.89, 10.5], "O78": [5.05, 0.97, 5.38], "O79": [3.63, 5.33, 2.1], "O80": [7.0, 6.71, 0.19], "O81": [4.42, 10.56, 10.88], "O87": [5.22, 1.12, 8.97], "O88": [10.67, 4.54, 6.08], "O91": [6.58, 1.93, 3.17], "O94": [8.97, 0.73, 5.52], "O95": [8.55, 8.52, 6.41], "O98": [2.95, 1.08, 7.46], "O99": [10.63, 8.36, 3.97], "O100": [6.9, 7.06, 8.41], "O101": [4.09, 3.24, 3.47], "O102": [6.58, 4.67, 2.91], "O104": [2.69, 3.86, 6.09], "O105": [8.52, 7.55, 2.54], "O106": [5.54, 7.41, 6.51], "O109": [10.89, 3.9, 1.4], "O110": [9.08, 5.28, 3.57], "O111": [4.92, 9.0, 4.48], "As112": [4.45, 10.08, 5.83]}}, {"charge": "0", "unpaired_electrons": 0, "carriers": "on or beside the defect", "lowest_of_the_charges_tried_at_fermi_levels": "above 2.77 eV and below 3.95 eV", "formation_energy_in_r2scan_ev": 6.18, "bonds_of_the_added_As": "O at 1.78, O at 1.78, O at 1.83 Å", "unpaired_electrons_tried_in_either_method": [0, 2], "starts": {"HSE06": 1, "r²SCAN": 32}, "largest_force_ev_per_angstrom": 0.04, "relaxed_positions_of_atoms_that_moved_over_0.15_angstrom": {"Al1": [7.99, 1.37, 4.01], "Al2": [1.59, 8.15, 5.35], "Al4": [7.54, 6.0, 3.14], "Al5": [4.03, 1.41, 1.11], "Al6": [1.25, 1.17, 4.49], "Al7": [5.0, 3.21, 9.9], "Al8": [5.13, 1.44, 7.31], "Al9": [3.55, 5.84, 11.33], "Al11": [4.82, 4.87, 3.14], "Al13": [8.72, 1.47, 7.11], "Al14": [6.96, 3.34, 7.87], "Al15": [5.79, 8.73, 8.28], "Al16": [3.41, 0.93, 9.36], "Al17": [7.58, 7.13, 6.54], "Al18": [1.91, 2.5, 7.09], "Al19": [3.67, 9.91, 3.36], "Al22": [5.55, 7.18, 4.5], "Al27": [4.6, 1.78, 3.96], "Hf38": [2.83, 7.2, 8.06], "O43": [1.86, 0.04, 9.51], "O45": [2.34, 8.76, 3.93], "O46": [3.98, 5.8, 7.44], "O47": [8.67, 2.09, 2.41], "O48": [4.43, 7.54, 0.65], "O49": [1.14, 3.07, 8.55], "O53": [6.97, 1.62, 7.41], "O54": [7.29, 6.35, 4.91], "O56": [0.89, 1.26, 6.24], "O57": [4.92, 4.89, 10.64], "O59": [2.5, 2.23, 1.38], "O60": [0.32, 9.05, 6.26], "O61": [4.92, 3.22, 8.0], "O63": [3.36, 11.27, 4.51], "O64": [8.34, 2.88, 4.85], "O66": [4.39, 0.58, 2.59], "O67": [4.61, 5.71, 4.71], "O68": [0.93, 2.61, 3.61], "O72": [2.77, 8.74, 6.65], "O73": [6.74, 3.59, 9.57], "O74": [4.16, 8.52, 8.93], "O75": [5.55, 10.13, 7.07], "O77": [8.03, 0.86, 10.52], "O78": [4.88, 2.2, 5.69], "O79": [3.61, 5.35, 2.01], "O81": [4.41, 10.62, 11.02], "O85": [3.33, 2.51, 10.14], "O87": [5.18, 1.05, 9.11], "O91": [6.37, 1.88, 3.39], "O94": [8.75, 0.64, 5.58], "O98": [3.05, 1.2, 7.61], "O99": [10.63, 8.41, 3.93], "O100": [6.85, 7.28, 8.16], "O101": [3.89, 3.36, 3.46], "O106": [6.06, 8.05, 6.03], "O107": [9.91, 0.66, 8.28], "O110": [9.14, 5.26, 3.59], "As112": [6.05, 9.72, 5.41]}}, {"charge": "−1", "unpaired_electrons": 1, "carriers": "on or beside the defect", "lowest_of_the_charges_tried_at_fermi_levels": "above 3.95 eV", "formation_energy_in_r2scan_ev": 9.16, "correction_included_in_hse06_ev": -0.03, "bonds_of_the_added_As": "O at 1.81, O at 1.85 Å", "atoms_with_most_spin": [{"atom": "As112", "spin": 0.61}], "unpaired_electrons_tried_in_either_method": [1], "starts": {"HSE06": 1, "r²SCAN": 30}, "largest_force_ev_per_angstrom": 0.031, "relaxed_positions_of_atoms_that_moved_over_0.15_angstrom": {"Al1": [8.03, 1.39, 4.0], "Al2": [1.52, 8.15, 5.34], "Al5": [4.07, 1.39, 1.13], "Al6": [1.26, 1.18, 4.48], "Al7": [5.02, 3.19, 9.92], "Al8": [5.14, 1.43, 7.29], "Al9": [3.57, 5.84, 11.33], "Al11": [4.84, 4.89, 3.16], "Al13": [8.7, 1.49, 7.1], "Al14": [6.94, 3.36, 7.88], "Al15": [5.77, 8.59, 8.07], "Al16": [3.42, 0.93, 9.33], "Al17": [7.47, 7.06, 6.62], "Al18": [1.91, 2.5, 7.07], "Al19": [3.7, 9.89, 3.41], "Al22": [5.55, 7.21, 4.66], "Al26": [9.45, 9.51, 5.09], "Al27": [4.65, 1.75, 4.0], "Hf38": [2.81, 7.22, 8.07], "O42": [7.85, 4.17, 0.87], "O43": [1.87, 0.04, 9.48], "O45": [2.34, 8.76, 3.95], "O46": [3.85, 5.72, 7.52], "O48": [4.45, 7.53, 0.64], "O49": [1.15, 3.07, 8.54], "O53": [6.97, 1.65, 7.4], "O54": [7.29, 6.42, 4.93], "O56": [0.88, 1.26, 6.22], "O57": [4.94, 4.89, 10.66], "O58": [1.09, 8.38, 8.6], "O60": [0.25, 9.03, 6.28], "O61": [4.95, 3.23, 8.02], "O62": [5.64, 2.16, 0.62], "O63": [3.36, 11.28, 4.5], "O64": [8.41, 2.87, 4.88], "O66": [4.42, 0.55, 2.6], "O67": [4.61, 5.7, 4.74], "O68": [0.94, 2.62, 3.6], "O72": [2.7, 8.76, 6.64], "O73": [6.76, 3.6, 9.58], "O74": [4.17, 8.51, 8.89], "O75": [5.62, 10.15, 7.0], "O77": [8.03, 0.82, 10.52], "O78": [4.87, 2.29, 5.71], "O79": [3.62, 5.36, 2.03], "O81": [4.42, 10.62, 11.0], "O85": [3.32, 2.52, 10.11], "O87": [5.18, 1.07, 9.1], "O91": [6.41, 1.91, 3.39], "O94": [8.69, 0.61, 5.59], "O95": [8.65, 8.45, 6.32], "O98": [3.06, 1.21, 7.59], "O99": [10.63, 8.39, 3.96], "O101": [3.94, 3.34, 3.42], "O105": [8.47, 7.48, 2.54], "O106": [5.8, 7.79, 6.33], "O107": [9.9, 0.68, 8.28], "O111": [4.96, 8.9, 4.28], "As112": [6.12, 9.93, 5.28]}}]}